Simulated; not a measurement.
{"material": "amorphous SiO₂/largely crystalline HfO₂ with an oxide layer of 75% Dy and 25% Na", "family": "dipole layers between amorphous silica and largely crystalline hafnia", "design": {"dopant": "Na", "codopant": "Dy", "share": 75}, "added_cations_1e14_per_cm2": {"Dy": 5.44, "Na": 1.81}, "method": "Learned potentials made this structure. NEP89 quenched the two films, and PET-MAD relaxed them, and then, with every mass set to 25 u, melted the middle of the stack at 5000 K, held it at 3200 K for 4.5 ps, cooled it to 1400 K in 9 ps and then to 100 K, and relaxed it. r²SCAN in our DFT code at 500 eV (PAW, Γ point, dipole correction) then relaxed it for up to 12 steps, towards 0.12 eV/Å. Atoms tagged 0 stayed where the potentials put them, and those tagged 2 moved as one body. The undoped stacks' and crystalline oxides' values were calculated beforehand in our DFT code, with the same PAW files. A threshold shift is the vacuum step of a blank, which is the same stack with a layer of HfO₂, less this stack's. The learned potential is poor for open 4f shells, so it melted Y in place of Dy, and only the DFT relaxation tells the two apart. There Dy is trivalent, with its 4f electrons held in the core, so their levels are left out of the gap.", "check_against_measurements": "This method missed its check: for six elements, differences between mean shifts were 0.32 V off, where 0.25 was allowed and predicting no change gives 0.44. That supports a large change's direction, and not its size. The other quantities are unchecked. Measured with Dy alone, in other stacks: about −0.25 V from a 1 nm cap, of which an unknown share reached the interface (Van Elshocht et al., Journal of Vacuum Science and Technology B 27, 209, 2009). No measured shift was compared for Na.", "limits": "There is no silicon channel, gate metal or fixed charge, and the layer was put at the interface by hand. The potentials have no explicit long-range electrostatics. PET-MAD's energies favour large dipoles more than r²SCAN's do, so it probably exaggerates differences between layers. The slab's free faces can set its gap. The melt's height is fixed by an assumed volume for each oxide, which the added thickness mostly repeats.", "note": "This is one small glass. Its step scatters from glass to glass by 0.6 to 1.2 V, depending on the layer, so only the mean of many is a prediction. A state's shares are as our DFT code divides it among the atoms, and another division would give other shares.", "caution": "Some of these results are doubtful; see the notes after them.", "zero_of_the_shifts": "The blank only adds HfO₂ to HfO₂, which should shift nothing, yet its vacuum step lies 0.26 ± 0.05 V from that of the stack with no layer, for an unknown cause. So the zero of these shifts is unsure by about that much, and those from the blank were mostly more negative than the measured ones.", "threshold_shift_of_all_cells_V": {"mean": -0.84, "standard_error": 0.089, "cells": 127, "mean_from_the_stack_with_no_layer": -0.579}, "r2SCAN": {"vacuum_step_hafnia_less_silica_eV": -0.796, "slab_gap_eV": 4.079, "highest_filled_state_shares": {"O": 0.96, "Si": 0.0, "Hf": 0.03, "Dy": 0.0, "Na": 0.0}, "lowest_empty_state_shares": {"O": 0.63, "Si": 0.13, "Hf": 0.03, "Dy": 0.19, "Na": 0.03}, "threshold_shift_V": -0.259, "largest_force_left_eV_per_angstrom": 0.087, "dopants": {"Dy": {"effective_coordination_number": 5.09, "oxygen_bond_angstrom": 2.248, "share_of_its_oxygens_on_Si": 0.58, "share_of_its_oxygens_on_Hf": 0.5}, "Na": {"effective_coordination_number": 4.0, "oxygen_bond_angstrom": 2.408, "share_of_its_oxygens_on_Si": 0.5, "share_of_its_oxygens_on_Hf": 0.5}}, "Si_O_Si_bridges": 41, "oxygens_on_one_Si": 14, "O_O_bonds": 0}, "structure_from_the_learned_potentials": {"cell_angstrom": [10.5, 10.5, 29.0], "elements": "O Si O O O Si Si Si Si O O Si O O Si O O Si O O O Si O O O O O Si Si Si O O O O O Si O Si O Si O O O Si Si O O O Si Si O O Si O Si O O O O O O Si O O Si O O O O O O Si Hf O O Hf O Hf O Hf O O Hf O Hf O O O O O Hf Hf Hf O O Hf O O O Hf O Hf O Hf O O O O Hf Hf Hf Hf O Hf O O O Hf O O O O O Hf O Hf O O O O Hf O O O O Hf O O O O O Hf O O O O O O Dy O O Dy O Dy Dy O O Na Dy Na Dy O", "tags": "000101101000011110101101111000110100010111000001100111101000011001010111222211211122221111112221221122221111221112222112212122111112211121222211111111111111111111", "positions_angstrom": [[9.705, 2.914, 5.345], [5.353, 4.503, 6.756], [2.316, 9.972, 5.87], [5.479, 4.185, 10.762], [0.91, 6.389, 7.686], [5.982, 6.539, 15.426], [2.483, 0.799, 14.414], [0.956, 6.766, 6.086], [2.689, 7.348, 11.479], [6.154, 0.969, 7.952], [7.594, 1.298, 5.783], [10.492, 2.656, 8.496], [0.578, 3.699, 7.4], [6.333, 7.394, 10.206], [4.637, 2.772, 11.157], [1.826, 7.348, 10.11], [1.698, 10.057, 10.539], [9.18, 1.547, 6.122], [5.427, 9.927, 9.958], [6.654, 5.392, 6.377], [0.89, 4.43, 12.712], [1.294, 9.671, 12.068], [1.204, 1.643, 8.873], [1.118, 1.699, 14.514], [5.181, 5.609, 14.404], [5.535, 2.013, 12.225], [8.443, 3.788, 11.862], [7.882, 5.614, 7.382], [3.874, 9.891, 6.406], [2.011, 6.292, 8.871], [10.096, 9.733, 12.25], [8.875, 6.489, 10.472], [5.508, 2.968, 6.239], [3.018, 5.902, 12.075], [10.183, 0.298, 5.772], [0.75, 9.684, 6.335], [4.953, 0.424, 5.704], [7.899, 7.471, 9.694], [9.308, 1.839, 7.72], [2.533, 4.473, 12.655], [9.89, 0.264, 9.797], [3.222, 3.287, 11.778], [0.666, 5.363, 5.263], [6.073, 1.426, 6.386], [3.725, 6.947, 6.569], [9.153, 5.271, 6.538], [5.13, 4.514, 8.377], [1.598, 4.928, 9.64], [8.328, 2.569, 10.85], [10.303, 4.247, 6.079], [4.221, 5.457, 6.111], [9.742, 3.014, 9.917], [0.884, 0.121, 9.261], [8.291, 1.042, 11.512], [6.338, 3.975, 9.372], [3.804, 10.355, 7.971], [7.081, 2.567, 9.806], [2.442, 7.147, 5.633], [4.506, 8.368, 6.332], [0.769, 9.697, 7.969], [0.193, 8.203, 5.87], [5.554, 8.647, 10.949], [2.243, 10.324, 15.686], [7.91, 7.113, 8.033], [4.909, 0.551, 8.92], [4.054, 8.148, 11.299], [7.689, 4.542, 8.603], [4.386, 1.851, 9.794], [3.37, 6.848, 8.165], [2.287, 0.067, 12.957], [8.256, 8.983, 10.283], [9.04, 10.191, 10.991], [0.955, 6.509, 23.298], [0.946, 2.507, 21.73], [0.954, 5.032, 21.914], [4.452, 1.255, 23.31], [10.019, 4.298, 20.08], [0.804, 0.97, 16.58], [2.704, 5.358, 23.73], [1.14, 0.487, 19.814], [2.706, 4.337, 20.195], [4.569, 9.936, 18.051], [6.202, 3.918, 22.204], [6.204, 0.107, 23.737], [0.951, 1.252, 23.31], [7.95, 10.286, 21.916], [9.87, 4.941, 16.248], [2.699, 6.747, 19.374], [2.685, 9.717, 20.169], [8.26, 2.283, 18.565], [8.422, 6.197, 16.688], [2.539, 3.323, 18.43], [7.953, 6.508, 23.301], [4.449, 7.756, 21.723], [0.952, 10.287, 21.909], [9.812, 3.707, 18.126], [2.701, 2.549, 23.685], [7.948, 2.508, 21.725], [7.371, 0.009, 14.721], [9.597, 8.877, 17.935], [6.205, 7.798, 23.678], [7.952, 1.257, 23.309], [4.454, 10.283, 21.922], [2.702, 3.916, 22.209], [7.52, 7.022, 14.882], [4.354, 4.252, 18.007], [7.91, 7.685, 17.974], [5.428, 7.884, 16.173], [6.202, 9.17, 22.206], [9.702, 9.173, 22.195], [7.728, 0.705, 19.814], [4.365, 5.696, 19.788], [9.647, 10.244, 19.983], [4.453, 6.503, 23.305], [2.696, 7.801, 23.676], [9.695, 2.552, 23.686], [7.948, 7.758, 21.716], [0.94, 5.956, 19.819], [1.127, 4.759, 18.136], [9.704, 5.363, 23.728], [4.452, 5.032, 21.915], [10.396, 7.383, 18.97], [9.703, 7.803, 23.666], [4.472, 0.365, 19.743], [4.449, 2.504, 21.725], [2.701, 9.169, 22.201], [2.922, 1.617, 19.416], [5.407, 7.122, 19.025], [0.941, 9.989, 18.076], [5.986, 4.381, 20.105], [6.069, 8.587, 18.009], [9.704, 0.108, 23.726], [6.203, 5.357, 23.729], [8.135, 4.8, 18.205], [6.22, 2.65, 16.486], [6.487, 3.607, 18.334], [2.698, 0.106, 23.729], [6.263, 9.712, 20.108], [7.952, 5.035, 21.913], [0.955, 7.757, 21.712], [6.2, 2.549, 23.68], [9.701, 3.92, 22.209], [5.957, 1.734, 19.363], [9.728, 7.79, 16.189], [6.457, 5.462, 16.581], [6.228, 9.099, 12.336], [9.843, 2.442, 16.308], [7.746, 10.194, 18.018], [8.818, 8.924, 14.583], [1.653, 8.142, 12.471], [9.703, 10.299, 16.146], [10.278, 4.964, 10.911], [0.67, 2.049, 18.49], [5.66, 0.341, 13.471], [0.763, 3.803, 14.988], [2.823, 4.296, 14.232], [2.374, 2.849, 16.48], [2.73, 8.551, 17.809], [7.95, 1.276, 16.424], [6.608, 5.272, 12.507], [4.44, 3.645, 15.578], [3.966, 1.445, 14.478]]}, "structure_after_r2SCAN": {"cell_angstrom": [10.5, 10.5, 29.0], "elements": "O Si O O O Si Si Si Si O O Si O O Si O O Si O O O Si O O O O O Si Si Si O O O O O Si O Si O Si O O O Si Si O O O Si Si O O Si O Si O O O O O O Si O O Si O O O O O O Si Hf O O Hf O Hf O Hf O O Hf O Hf O O O O O Hf Hf Hf O O Hf O O O Hf O Hf O Hf O O O O Hf Hf Hf Hf O Hf O O O Hf O O O O O Hf O Hf O O O O Hf O O O O Hf O O O O O Hf O O O O O O Dy O O Dy O Dy Dy O O Na Dy Na Dy O", "tags": "000101101000011110101101111000110100010111000001100111101000011001010111222211211122221111112221221122221111221112222112212122111112211121222211111111111111111111", "positions_angstrom": [[9.705, 2.914, 5.345], [5.353, 4.503, 6.756], [2.316, 9.972, 5.87], [5.509, 4.16, 10.759], [0.91, 6.389, 7.686], [6.027, 6.725, 15.083], [2.51, 0.934, 14.343], [0.956, 6.766, 6.086], [2.68, 7.375, 11.432], [6.154, 0.969, 7.952], [7.594, 1.298, 5.783], [10.492, 2.656, 8.496], [0.578, 3.699, 7.4], [6.335, 7.403, 10.211], [4.663, 2.752, 11.155], [1.771, 7.36, 10.088], [1.716, 10.065, 10.52], [9.18, 1.547, 6.122], [5.473, 9.934, 9.93], [6.654, 5.392, 6.377], [0.941, 4.463, 12.686], [1.327, 9.705, 12.055], [1.204, 1.643, 8.873], [1.125, 1.8, 14.421], [5.181, 5.861, 14.054], [5.575, 1.932, 12.161], [8.455, 3.813, 11.833], [7.882, 5.614, 7.382], [3.874, 9.891, 6.406], [2.011, 6.292, 8.871], [10.123, 9.754, 12.229], [8.85, 6.487, 10.499], [5.508, 2.968, 6.239], [3.038, 5.927, 11.98], [10.183, 0.298, 5.772], [0.75, 9.684, 6.335], [4.953, 0.424, 5.704], [7.898, 7.477, 9.699], [9.308, 1.839, 7.72], [2.586, 4.519, 12.627], [9.894, 0.26, 9.77], [3.27, 3.298, 11.793], [0.666, 5.363, 5.263], [6.073, 1.426, 6.386], [3.725, 6.947, 6.569], [9.153, 5.271, 6.538], [5.13, 4.514, 8.377], [1.609, 4.92, 9.624], [8.336, 2.58, 10.842], [10.303, 4.247, 6.079], [4.221, 5.457, 6.111], [9.754, 3.022, 9.911], [0.892, 0.124, 9.253], [8.337, 1.064, 11.51], [6.343, 3.956, 9.363], [3.804, 10.355, 7.971], [7.105, 2.555, 9.783], [2.442, 7.147, 5.633], [4.506, 8.368, 6.332], [0.769, 9.697, 7.969], [0.193, 8.203, 5.87], [5.54, 8.663, 10.933], [2.287, 10.453, 15.614], [7.91, 7.113, 8.033], [4.909, 0.551, 8.92], [4.019, 8.193, 11.189], [7.689, 4.542, 8.603], [4.379, 1.853, 9.778], [3.37, 6.848, 8.165], [2.314, 0.12, 12.922], [8.264, 8.986, 10.295], [9.053, 10.207, 10.974], [0.962, 6.575, 23.188], [0.953, 2.573, 21.62], [0.961, 5.098, 21.804], [4.46, 1.321, 23.2], [9.973, 4.393, 19.962], [0.82, 1.037, 16.495], [2.711, 5.424, 23.62], [1.146, 0.538, 19.704], [2.73, 4.381, 20.075], [4.594, 9.988, 17.909], [6.209, 3.984, 22.094], [6.211, 0.173, 23.627], [0.958, 1.318, 23.2], [7.957, 10.352, 21.806], [9.853, 5.025, 16.154], [2.698, 6.797, 19.348], [2.694, 9.757, 20.052], [8.284, 2.288, 18.49], [8.349, 6.226, 16.502], [2.539, 3.363, 18.323], [7.96, 6.574, 23.191], [4.456, 7.822, 21.613], [0.96, 10.353, 21.799], [9.778, 3.783, 18.025], [2.708, 2.615, 23.574], [7.955, 2.574, 21.614], [7.398, 0.067, 14.635], [9.603, 8.894, 17.771], [6.212, 7.864, 23.568], [7.959, 1.323, 23.198], [4.46, 10.349, 21.811], [2.71, 3.983, 22.098], [7.604, 7.102, 14.604], [4.388, 4.301, 17.904], [7.91, 7.682, 17.849], [5.568, 8.082, 15.89], [6.209, 9.236, 22.096], [9.709, 9.239, 22.084], [7.758, 0.681, 19.704], [4.379, 5.753, 19.672], [9.657, 10.271, 19.897], [4.46, 6.569, 23.195], [2.703, 7.867, 23.565], [9.702, 2.619, 23.576], [7.955, 7.824, 21.606], [0.936, 6.005, 19.716], [1.121, 4.806, 18.03], [9.711, 5.429, 23.618], [4.459, 5.098, 21.805], [10.442, 7.437, 18.821], [9.71, 7.87, 23.555], [4.474, 0.362, 19.624], [4.456, 2.57, 21.615], [2.708, 9.235, 22.09], [2.95, 1.637, 19.267], [5.297, 7.162, 18.714], [0.932, 10.047, 17.977], [6.009, 4.466, 20.01], [6.089, 8.639, 17.803], [9.711, 0.175, 23.616], [6.21, 5.423, 23.619], [8.03, 4.786, 17.982], [6.237, 2.707, 16.418], [6.47, 3.519, 18.321], [2.705, 0.172, 23.619], [6.272, 9.711, 19.982], [7.959, 5.102, 21.803], [0.962, 7.824, 21.602], [6.206, 2.615, 23.569], [9.708, 3.986, 22.099], [5.976, 1.738, 19.323], [9.688, 7.838, 16.048], [6.382, 5.57, 16.215], [6.17, 9.1, 12.338], [9.871, 2.519, 16.23], [7.764, 10.22, 17.876], [8.855, 9.008, 14.426], [1.684, 8.177, 12.456], [9.739, 10.358, 16.023], [10.291, 4.965, 10.911], [0.677, 2.122, 18.416], [5.607, 0.33, 13.51], [0.835, 3.902, 14.971], [2.893, 4.428, 14.204], [2.397, 2.945, 16.383], [2.721, 8.559, 17.884], [7.989, 1.344, 16.305], [6.696, 5.499, 12.299], [4.573, 3.906, 15.539], [3.975, 1.593, 14.395]]}, "notes_on_the_results": {"known_limit": "Where our DFT code holds a lanthanide's 4f shell in the core, it uses pslibrary's PAW files with an added f projector. That projector was set by agreement with VASP, so a repeat in VASP isn't wholly independent. "}, "run_times": ["melt and quench of 2 cells with the learned potential PET-MAD, 64 runs (162 atoms): 2,286 to 7,151 s each on 4 vCPUs (AMD EPYC, Intel Xeon).", "r²SCAN relaxation in our DFT code, 127 runs (162 atoms): 120 to 1,140 s each on 16 vCPUs (AMD EPYC, Intel Xeon).", "HSE06 single point in our DFT code, 4 runs (162 atoms): 818 to 1,476 s each on 16 vCPUs (Intel Xeon)."]}